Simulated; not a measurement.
{"formula": "Cs2Hg6S7", "space_group": "P4_2nm", "property": "orbital make-up of the electronic states", "method": {"name": "r²SCAN+rVV10, with Löwdin's projections of the states", "program": "our DFT code", "known_error": "In our tests on 61 crystals, our DFT code and VASP agreed within 0.05 eV on a centre and 1 point on a share nine times in ten, but another choice of orbitals often changes a share by 10 to 60% of itself, and typically moves a centre by 0.1 eV, or by 0.3 for an early metal's d and 0.7 for a metal's p."}, "notes": ["Our DFT code projects the states on free atoms' orbitals, made orthogonal by Löwdin's method, and our own script averages over energy, so counts and shares are approximate.", "A shell's centre is the mean energy of the middle 80% of its filled states, over all its element's atoms, and its marks are the means around their 10% and 90% points. Its count includes its share of the bonds, so a formally empty shell has one too.", "Energies are from the valence-band top, and states are counted down to −17 eV. A shell may have gaps between its marks, so its centre is a mean and needn't be a level. Weight in a distant band can pull a mark far out, and the centre too.", "The shares of the highest filled and the lowest empty state are means over any states that are degenerate with them. Those within 0.3 eV can differ, since a flatter band nearby can outweigh that state.", "The empty d shell of Cs isn't projected on, so the other atoms' shares take in part of that weight.", "These states are calculated without spin–orbit coupling, which would split Cs 5p and Hg 5d.", "The remaining notes are on the crystal's structure and ground state.", "Without spin–orbit coupling, a narrow gap in r²SCAN+rVV10 of a compound of Sb, Te, Hg or Tl can be too wide as well as too narrow."], "caution": "Some of these results are doubtful; see the notes after them.", "values": {"filled_shells": {"Cs 5p": {"electrons_per_atom": 6.0, "centre_eV": -8.07, "lower_mark_eV": -8.3, "upper_mark_eV": -7.4}, "Hg 5d": {"electrons_per_atom": 9.9, "centre_eV": -6.42, "lower_mark_eV": -7.0, "upper_mark_eV": -5.1}, "S 3p": {"electrons_per_atom": 5.0, "centre_eV": -2.25, "lower_mark_eV": -6.1, "upper_mark_eV": -0.7}}, "shares_within_0.3_eV_of_the_valence_band_top_percent": {"S 3p": 85, "Hg 5d": 11, "the rest": 4}, "shares_within_0.3_eV_of_the_conduction_band_bottom_percent": {"S 3p": 31, "Hg 5d": 3, "the rest": 66}, "shares_of_the_highest_filled_state_percent": {"S 3p": 82, "Hg 5d": 13, "the rest": 5}, "shares_of_the_lowest_empty_state_percent": {"S 3p": 26, "Hg 5d": 3, "the rest": 71}}, "structure": {"cell": {"a": 14.006, "c": 4.173}, "sites": [["Cs", "4c", 0.1694, 0.1694, 0], ["Hg", "4c", 0.4014, 0.4014, 0.1083], ["Hg", "8d", 0.0749, 0.652, 0.0085], ["S", "2a", 0, 0, 0.284], ["S", "4c", 0.3163, 0.3163, 0.5061], ["S", "8d", 0.0205, 0.3062, 0.5077]], "relaxed_in": "r²SCAN+rVV10", "starting_structure": "a measured one from the Crystallography Open Database"}, "ground_state": {"method": "r²SCAN+rVV10", "program": "our DFT code", "energy_above_hull_meV_per_atom": 5, "magnetic_order": "none"}, "notes_on_the_results": {"notes": ["The highest energy at which Cs 5p holds most of the states is −7.69 eV, and the next band begins 0.15 eV above that.", "The rest of the states lies in shells that aren't named, such as most elements' outer s, or in no orbital, as between the atoms. At the conduction-band bottom it is so large that the named shells are a poor description. Most metals' empty p shells aren't projected on, so their neighbours' counts and shares take in part of that weight."]}, "run_times": {"this_property": ["Our DFT code, r²SCAN+rVV10 single point with density of states (30 atoms, 63 k-points, 208-point k-mesh for the density of states): 2.8 min on 16 vCPUs (AMD EPYC)."]}}